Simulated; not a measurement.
{"formula": "VCoB3", "space_group": "Cmcm", "property": "vacancy", "of": {"defect": "V vacancy", "charge": 0}, "method": {"name": "r²SCAN supercell, relaxed in a fixed cell", "program": "dft", "known_error": "In 25 pure metals the vacancy's energy was 0.3 eV from the measured one on average and up to 1.1 eV off; no alloy or metallic compound was checked, and of magnetic compounds only two oxides, whose O vacancies were 0.3 and 0.9 eV too high."}, "notes": ["It is in a supercell of 100 atoms that repeats every 9.4 Å.", "In the compound the chemical potential of V is at most its element's, and wherever it is lower, the vacancy costs less by as much."], "values": {"formation_energy_with_its_atom_put_in_its_element_eV": 2.84, "the_same_with_no_atom_moved_eV": 3.01, "element_as": "bcc V (space group Im-3m)", "change_of_net_moment_muB": 0.0}, "structure": {"cell": {"a": 2.989, "b": 17.376, "c": 2.965}, "sites": [["V", "4c", 0, 0.0747, 0.25], ["Co", "4c", 0, 0.7959, 0.25], ["B", "4c", 0, 0.3751, 0.25], ["B", "4c", 0, 0.4749, 0.25], ["B", "4c", 0, 0.6797, 0.25]], "relaxed_in": "r²SCAN", "starting_structure": "a calculated one from the Materials Project"}, "ground_state": {"method": "r²SCAN", "program": "dft", "energy_above_hull_meV_per_atom": 0, "magnetic_order": "none"}, "notes_on_the_results": {"notes": ["Relaxing moves the nearest atoms: 12 B by 0.04 Å inwards on average; 2 Co by 0.01 Å outwards.", "A learned potential (PET-OMat) gave DFT its first guess, and found no other low minimum by pushing the atoms around this vacancy."]}, "run_times": {"this_property": ["The learned potential PET-OMat, relaxations of a supercell with a vacancy (99 atoms, 1 defect position): 38 s on 16 vCPUs (AMD EPYC).", "r²SCAN relaxation in a fixed cell, 2 runs (3×3×3 k-mesh, 4 steps): 86 s (100 atoms) and 2.6 min (99 atoms) on 16 vCPUs (AMD EPYC).", "r²SCAN single point, 5 runs: from 19 s (10 atoms, 1,800 k-points) to 5.3 min (99 atoms, 180 k-points) on 16 vCPUs (AMD EPYC), summing to 11 min.", "r²SCAN single point (10 atoms, 270 k-points): 12 s on 4 vCPUs (AMD EPYC).", "Together these used 4.2 vCPU-hours.", "Its runs, timed or not, include those on the perfect crystal, but not any shared ones behind its element's energy."]}}